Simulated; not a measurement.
{"formula": "CsAgB2Cl8", "space_group": "P-3", "property": "Bader charges", "method": {"name": "r²SCAN+rVV10, with Bader's analysis of the density", "program": "our DFT code", "known_error": "In our tests on over 100 crystals, our DFT code's and VASP's mean charges of an element differed by 0.01 e in the median, and by about 0.3 e at most, in perchlorates, where our DFT code's match a calculation with all the electrons."}, "notes": ["A Bader charge is not an oxidation state: in a salt it's usually smaller, and in an alloy it also counts how the atoms share the space.", "Our own script averages the atoms' charges, and gives any maximum of the density on a bond between two like atoms of a non-metal or metalloid to those atoms.", "The remaining notes are on the crystal's structure and ground state.", "r²SCAN+rVV10 puts Cu's and Ag's filled d levels too high, so such a compound's gap is typically 1 to 2 eV too narrow, and can close."], "structure": {"cell": {"a": 6.061, "c": 8.968}, "sites": [["Cs", "1a", 0, 0, 0], ["Ag", "1b", 0, 0, 0.5], ["B", "2d", "1/3", "2/3", 0.2527], ["Cl", "2d", "1/3", "2/3", 0.0457], ["Cl", "6g", 0.0328, 0.3853, 0.3195]], "relaxed_in": "r²SCAN+rVV10", "starting_structure": "a calculated one from the Alexandria database"}, "values": {"mean_charges_e": {"Cs": 0.88, "Ag": 0.66, "B": 2.03, "Cl": -0.7}, "mean_basin_volumes_Å3": {"Cs": 34.7, "Ag": 19.8, "B": 2.5, "Cl": 28.2}}, "ground_state": {"method": "r²SCAN+rVV10", "program": "our DFT code", "energy_above_hull_meV_per_atom": 12, "magnetic_order": "none"}, "run_times": {"this_property": ["Our DFT code, r²SCAN+rVV10 single point with Bader charges (12 atoms, 144 k-points): 31 s on 4 vCPUs (Intel Xeon)."]}}